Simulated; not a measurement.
{"formula": "Pd3AuSb", "space_group": "C2/c", "property": "Mössbauer parameters", "of": {"nucleus": "197Au"}, "method": {"name": "r²SCAN", "program": "dft", "known_error": "Those of linear gold(I) were 11 to 38% too small, and those of square-planar gold(III) up to 1.9 mm/s off, most of all where the measured one is near zero."}, "notes": ["Spin–orbit coupling is left out, which can move the gradients at and beside Au and Sb. In our tests it moved some heavy elements' by next to nothing, and Bi's in Bi₂Se₃ by over half."], "structure": {"cell": {"a": 4.758, "b": 14.869, "c": 4.762, "beta": 96.9}, "sites": [["Pd", "4e", 0, 0.0523, 0.25], ["Pd", "4e", 0, 0.2493, 0.25], ["Pd", "4e", 0, 0.4463, 0.25], ["Au", "4e", 0, 0.8531, 0.25], ["Sb", "4e", 0, 0.6399, 0.25]], "relaxed_in": "r²SCAN", "starting_structure": "a calculated one from the Alexandria database"}, "values": {"sites": {"Au": {"isomer_shift_mm_per_s": null, "quadrupole_splitting_mm_per_s": 0.47, "Vzz_1e21_V_per_m2": 4.37, "asymmetry": 0.2, "Vzz_axis": "at 56° to its shortest bond (to Pd)"}}}, "ground_state": {"method": "r²SCAN", "program": "dft", "energy_above_hull_meV_per_atom": 76, "magnetic_order": "none"}, "notes_on_the_results": {"notes": ["The parameters are for atoms at rest. Velocities are for the γ ray of 77.3 keV. The splitting has the sign of eQVzz, for the ground level's tabulated quadrupole moment Q of +547 mb (Stone, IAEA, INDC(NDS)-0833, 2021).", "At Au the isomer shift comes out as +0.34 mm/s.", "By Löwdin's projections in the DFT code, Au's d orbitals hold 9.74 electrons, and dxy + dx²−y² − (dxz + dyz)/2 − dz² is +0.01, with z along the axis of Vzz. These counts move charge from anions to cations, so they compare only between sites with like neighbours, and to about 0.03 electron. A positive imbalance makes Vzz more positive, but uneven p orbitals, which aren't counted, often outweigh it.", "The isomer shift is against a source in Pt, from the density at the nucleus by a straight line that is fitted to the measured shifts of 12 sites. It misses those by nearly a fifth of their range, so the shift isn't given as a value."]}, "run_times": {"this_property": ["r²SCAN single point with electric field gradients (10 atoms, 2,496 k-points): 78 s on 16 vCPUs (Intel Xeon).", "r²SCAN single point with electric field gradients on a coarser k-mesh as a check (10 atoms, 1,323 k-points): 67 s on 16 vCPUs (Intel Xeon).", "r²SCAN single point (10 atoms, 525 k-points): 13 s on 16 vCPUs (AMD EPYC).", "Together these used 42 vCPU-minutes."]}}